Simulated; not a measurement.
{"reaction": "MgCp2(AsH3) → MgCp2 + AsH3", "what": "Loss of AsH3 from (arsine)bis(cyclopentadienyl)magnesium as a neutral molecule, in the gas", "ligands": {"Cp": "cyclopentadienyl", "AsH3": "arsine"}, "about": "Each species is calculated as one uncharged molecule in vacuum, in its lowest form found, whatever its form in a real solid, liquid or vapour. Molecules are chosen to fill series, and some have never been made.", "series": ["Loss of L from MgCp2L as a neutral molecule, in the gas"], "method": {"program": "The DFT code, in Gaussian basis sets, with all electrons and scalar relativity (X2C).", "structures": "Shapes, conformers and spins were searched with the learned potential OrbMol-v2. The lowest few of each spin were then relaxed in PBE0-D3(BJ), which also gave the harmonic vibrations. That used x2c-TZVPPall on C and H, and the energies' basis on other atoms.", "energies": "Single points on those structures, each with a search for lower electronic states, in x2c-TZVPPall (quadruple zeta from K on) with added diffuse functions, and with no counterpoise correction. Open shells are unrestricted, and so is a singlet where that lowers it. Each species has the spin that is lowest in ωB97M-V, which is the main method. ωB97M(2) is a double hybrid.", "CCSD(T)": "On restricted Hartree–Fock orbitals, in x2c-TZVPPall, plus MP2's change on going to x2c-QZVPPall with added diffuse functions. Hf to Hg instead have cc-pwCVTZ-PP and cc-pwCVQZ-PP, with core potentials. The valence is correlated, with any shells just under it, and the rest is frozen. It isn't extrapolated to a complete basis.", "thermal_terms": "An ideal gas at 1 bar, of rigid rotors with PBE0-D3(BJ)'s unscaled harmonic vibrations. The entropy of modes under about 100 cm⁻¹ is damped by Grimme's formula. Only one conformer counts, so entropies and free energies of floppy molecules are rough. All the methods share these terms, and the spin–orbit shift.", "charges_and_bond_orders": "Intrinsic charges and spin populations come from the DFT code's own form of intrinsic atomic orbitals, and bond orders are Wiberg–Mayer indices in similar orbitals.", "spin_orbit_coupling": "Only degenerate radicals' first-order lowering is counted, from their PBE0 orbitals, or for a free atom from the DFT code's built-in PBE atom."}, "check_against_measurements": "This reaction counts as unchecked, as the check had too few cases like it. On 25 measured binding enthalpies of neutral ligands (mostly CO on transition metals, and amines and ethers on group 13), ωB97M-V is off by a mean of 13 kJ/mol (12%), and misses the marks that were set beforehand.", "check_of_the_search": "Of 139 random reactions that were searched again, with 2.5 times the effort and other random starts, 0 of 263 species and 2 of 32 saddles came out over 4 kJ/mol lower. The largest fall in a barrier was 41 kJ/mol (13%). The reaction enthalpies moved by a mean of 0.1 kJ/mol (0.04%). That leaves out 1 whose repeat hadn't ended.", "products_less_reactants": {"enthalpy_at_298_K_kJ_per_mol": {"ωB97M-V": 6.9, "PBE0-D3(BJ)": 7.1, "r²SCAN-D4": 6.1, "ωB97M(2)": 7.3, "CCSD(T)": 8.3}, "agreement": "The 5 values agree on its sign. They span 2 kJ/mol, or 31% of ωB97M-V's.", "its_parts_kJ_per_mol": {"ωB97M-V electronic energy": 12.2, "spin–orbit shift": 0.0, "PBE0-D3(BJ) zero-point energy": -2.6, "heating to 298 K": -2.6}, "PBE0-D3(BJ)_entropy_at_298_K_J_per_mol_K": 86, "ωB97M-V_Gibbs_energy_at_1_bar_kJ_per_mol": {"298 K": -19, "500 K": -40, "700 K": -60}, "D3(BJ)_dispersion's_part_of_PBE0's_value_kJ_per_mol": 9.4}, "the_broken_bond_in_PBE0-D3(BJ)": {"ligand": "AsH3", "binds": "not bonded to the centre", "distances_Å": {"Mg–As": 5.605}, "bond_order": 0.0, "ligand's_intrinsic_charge_e": -0.01, "ligand's_Bader_charge_e": -0.01, "electronic_energy_to_part_the_unrelaxed_fragments_kJ_per_mol": 12, "their_relaxation_afterwards_kJ_per_mol": {"the rest": 0, "the ligand": 0}}, "ceilings_on_the_rate": {"method": "A rough ceiling, as no path was searched: the equilibrium constant, times the rate at which the two products would rejoin if every collision of hard spheres 5 Å across did so, and at most kT/h. A barrier to rejoining, a change of spin or the need to line up makes the real rate lower, perhaps by powers of ten. It's the forward rate alone, in the high-pressure limit, so a small molecule at a reactor's pressure can be far slower, and a surface far faster. The rates aren't checked against measurements, and an error of 10 kJ/mol changes one 8-fold at 300 °C. The methods share their entropies, whose error can be tenfold too, and isn't in the spread.", "200 °C": "In every method it's at the cap that kT/h sets, 10^13.0 per s, so the energies don't limit it.", "300 °C": "In every method it's at the cap that kT/h sets, 10^13.1 per s, so the energies don't limit it.", "400 °C": "In every method it's at the cap that kT/h sets, 10^13.1 per s, so the energies don't limit it."}, "species": [{"species": "MgCp2(AsH3)", "name": "(arsine)bis(cyclopentadienyl)magnesium", "formula": "C10H13AsMg", "spin": "singlet", "starts_relaxed": {"by the learned potential": 48, "by DFT, until clearly higher": 4}, "in_PBE0-D3(BJ)": {"bonds_to_the_centre": [{"ligand": "Cp", "count": 2, "binds": "by 5 of its 5 possible donor atoms", "distances_Å": {"Mg–C": [2.32, 2.321, 2.321, 2.322, 2.322]}, "sum_of_those_bonds'_orders": 0.32, "ligand's_intrinsic_charge_e": -0.89}, {"ligand": "AsH3", "count": 1, "binds": "not bonded to the centre", "distances_Å": {"Mg–As": 5.605}, "bond_order": 0.0, "ligand's_intrinsic_charge_e": -0.01}], "angles_degrees": {"Cp–Mg–Cp": [180]}, "centre's_charge_e": {"intrinsic": 1.79, "Bader": 1.71}, "dipole_moment_D": 0.71, "highest_filled_level_eV": -6.43, "orbital_gap_eV": 6.07, "zero_point_energy_kJ_per_mol": 499.6, "entropy_at_298_K_J_per_mol_K": 527, "strongest_harmonic_infrared_bands_[cm⁻¹,km/mol]": [[501, 107], [798, 584], [1035, 79], [2188, 131], [2209, 92]], "atoms_Å": "Mg 0.000 0.000 0.000; C -1.523 1.278 -1.197; C -0.346 1.171 -1.973; C -0.165 -0.191 -2.308; C -1.230 -0.926 -1.738; C -2.070 -0.018 -1.052; H -1.939 2.191 -0.797; H 0.295 1.989 -2.271; H 0.638 -0.597 -2.905; H -1.384 -1.991 -1.824; H -2.977 -0.268 -0.522; C 0.417 -1.250 1.916; C 1.610 -1.218 1.156; C 2.051 0.124 1.091; C 1.132 0.921 1.811; C 0.122 0.072 2.321; H -0.158 -2.131 2.157; H 2.105 -2.071 0.716; H 2.943 0.475 0.593; H 1.196 1.989 1.958; H -0.718 0.378 2.928; As 3.031 -1.733 4.385; H 2.476 -0.359 4.068; H 1.685 -2.229 4.878; H 3.442 -1.314 5.788"}}, {"species": "MgCp2", "name": "bis(cyclopentadienyl)magnesium", "formula": "C10H10Mg", "spin": "singlet", "starts_relaxed": {"by the learned potential": 32, "by DFT, until clearly higher": 1}, "in_PBE0-D3(BJ)": {"bonds_to_the_centre": [{"ligand": "Cp", "count": 2, "binds": "by 5 of its 5 possible donor atoms", "distances_Å": {"Mg–C": [2.323, 2.323, 2.323, 2.324, 2.324]}, "sum_of_those_bonds'_orders": 0.31, "ligand's_intrinsic_charge_e": -0.9}], "angles_degrees": {"Cp–Mg–Cp": [180]}, "centre's_charge_e": {"intrinsic": 1.79, "Bader": 1.71}, "dipole_moment_D": 0.01, "highest_filled_level_eV": -6.36, "orbital_gap_eV": 6.09, "zero_point_energy_kJ_per_mol": 439.6, "entropy_at_298_K_J_per_mol_K": 390, "strongest_harmonic_infrared_bands_[cm⁻¹,km/mol]": [[502, 90], [797, 558], [1035, 85], [1154, 8], [3247, 12]], "atoms_Å": "Mg 0.000 0.000 0.000; C 0.705 0.125 -2.211; C 1.065 1.336 -1.575; C -0.123 1.995 -1.184; C -1.218 1.192 -1.578; C -0.707 0.036 -2.212; H 1.387 -0.598 -2.632; H 2.071 1.699 -1.426; H -0.184 2.951 -0.685; H -2.263 1.426 -1.433; H -1.291 -0.767 -2.636; C 0.603 0.013 2.243; C 1.249 -1.086 1.632; C 0.253 -1.985 1.184; C -1.008 -1.440 1.519; C -0.792 -0.205 2.173; H 1.090 0.864 2.696; H 2.316 -1.222 1.536; H 0.426 -2.927 0.686; H -1.968 -1.894 1.321; H -1.558 0.448 2.564"}}, {"species": "AsH3", "name": "arsine", "formula": "H3As", "smiles": "[AsH3]", "spin": "singlet"}], "notes_on_the_results": {"remarks": ["In the lowest form found, AsH3 is only loosely held, over 1.3 times the sum of the covalent radii from the centre."]}, "run_times": ["search over shapes, conformers and spins, with the learned potential OrbMol-v2, 3 runs (4 to 25 atoms): 18 to 309 s each on 4 vCPUs (AMD EPYC).", "PBE0-D3(BJ) relaxations and vibrations, in the DFT code (25 atoms): 393 s on 16 vCPUs (AMD EPYC).", "single points in four functionals, with PBE0's charges and bond orders, in the DFT code (25 atoms): 131 s on 16 vCPUs (AMD EPYC).", "PBE0-D3(BJ) relaxations and vibrations, in the DFT code (21 atoms): 76 s on 8 vCPUs (AMD EPYC).", "single points in four functionals, with PBE0's charges and bond orders, in the DFT code (21 atoms): 90 s on 8 vCPUs (AMD EPYC).", "PBE0-D3(BJ) relaxations and vibrations, in the DFT code (4 atoms): 25 s on 4 vCPUs (AMD EPYC).", "single points in four functionals, with PBE0's charges and bond orders, in the DFT code (4 atoms): 11 s on 4 vCPUs (AMD EPYC).", "CCSD(T) in a triple-zeta basis, and MP2 in a quadruple-zeta one, in the DFT code (25 atoms): 44 s on one H200.", "CCSD(T) in a triple-zeta basis, and MP2 in a quadruple-zeta one, in the DFT code (21 atoms): 328 s on 32 vCPUs (AMD EPYC).", "CCSD(T) in a triple-zeta basis, and MP2 in a quadruple-zeta one, in the DFT code (4 atoms): 5 s on 4 vCPUs (AMD EPYC).", "PBE0-D3(BJ) single points of the two unrelaxed fragments, in the DFT code (21 atoms): 14 s on 8 vCPUs (AMD EPYC)."]}